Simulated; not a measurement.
{"formula": "Ga4Al2O9", "space_group": "P-3c1", "property": "band gap under pressure", "method": {"name": "r²SCAN, from cells of slightly less and more volume with the shape and atoms relaxed, at 0 K", "program": "dft", "known_error": "In our tests of r²SCAN on nine mostly stiff crystals without moments, the gap's dE/d ln V was on average 1.0 eV from the measured one and its dE/dP 7 meV per GPa, though a soft crystal's error per GPa can be many times that."}, "notes": ["The remaining notes are on the crystal's structure and ground state.", "The gap in r²SCAN is typically 20 to 30% too narrow, by our tests."], "values": {"gap_slope_with_pressure_meV_per_GPa": 47.3, "gap_slope_with_log_volume_eV": -11.4, "least_direct_gap_slope_with_log_volume_eV": -11.8, "hydrostatic_bulk_modulus_GPa": 242}, "structure": {"cell": {"a": 4.91, "c": 13.298}, "sites": [["Ga", "4d", "1/3", "2/3", 0.0228], ["Ga", "4d", "1/3", "2/3", 0.3121], ["Al", "4c", 0, 0, 0.1482], ["O", "6f", 0.2948, 0, 0.25], ["O", "12g", 0.0287, 0.3517, 0.9153]], "relaxed_in": "r²SCAN", "starting_structure": "a calculated one from the Alexandria database"}, "ground_state": {"method": "r²SCAN", "program": "dft", "energy_above_hull_meV_per_atom": 20, "band_gap_eV": 4.49, "magnetic_order": "none"}, "notes_on_the_results": {"notes": ["With 2% less and more volume (steps of 0.02 in ln V), and the shape and atoms relaxed, the pressure changes by +5.04 and −4.63 GPa, which is a bulk modulus of 242 GPa. Each 1% of volume changes a by 0.31% and c by 0.38%.", "The r²SCAN gap changes by +230 meV when squeezed and by −227 meV when stretched, so dE/d ln V is −11.42 eV and dE/dP is 47.3 meV per GPa.", "The least direct gap changes by +238 meV when squeezed and by −234 meV when stretched, so its dE/d ln V is −11.79 eV and its dE/dP is 48.8 meV per GPa."]}, "run_times": {"this_property": ["r²SCAN relaxation in a fixed cell, 5 runs (30 atoms, 144 k-points): from 8 s (3 steps) to 16 s (5 steps) on 16 vCPUs (AMD EPYC), summing to 60 s.", "r²SCAN single point with band energies, 3 runs (30 atoms, 50 k-points, bands at 16 k-points): 14 s each on 4 vCPUs (AMD EPYC), summing to 42 s.", "Together these used 19 vCPU-minutes."]}}